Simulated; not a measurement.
{"formula": "Tl2MgUSe4", "space_group": "P2/m", "property": "altermagnetism and spin splitting", "method": {"name": "r²SCAN+rVV10", "program": "dft", "known_error": "Its classing of a given order agreed with a second analysis for all 137 antiferromagnets in our tests, so it is as sure as the calculated order and structure."}, "notes": ["The values leave out spin–orbit coupling.", "The remaining notes are on the crystal's structure and ground state.", "A partly filled 5f shell has several states in r²SCAN, and a calculation can end in one that is up to 0.1 eV per atom above the lowest, with another gap and another ranking of the magnetic orders.", "The moments on uranium are the spins alone, without the orbital moment, which opposes the spin and is usually as large or larger. The real moments on uranium, and their order, may be quite different, or they may vanish.", "r²SCAN puts the filled 5f levels of uranium too high and the empty ones too low, so the real gap may be much wider than r²SCAN's.", "With spin–orbit coupling a gap in r²SCAN+rVV10 is usually too narrow, so it needn't be nearer the real one than the gap without.", "r²SCAN+rVV10 can choose the wrong magnetic order, or give one to a crystal that really has none."], "values": {"is_altermagnet": false, "largest_spin_moment_within_a_sphere_μB": 2.01}, "structure": {"cell": {"a": 6.926, "b": 4.141, "c": 8.058, "beta": 107.24}, "sites": [["Tl", "1a", 0, 0, 0], ["Tl", "1e", 0.5, 0.5, 0], ["Mg", "1f", 0, 0.5, 0.5], ["U", "1g", 0.5, 0, 0.5], ["Se", "2m", 0.2298, 0, 0.6969], ["Se", "2n", 0.2601, 0.5, 0.2935]], "relaxed_in": "r²SCAN+rVV10", "starting_structure": "a calculated one from the Alexandria database"}, "ground_state": {"method": "r²SCAN+rVV10", "program": "dft", "energy_above_hull_meV_per_atom": 18, "magnetic_order": "antiferromagnetic"}, "notes_on_the_results": {"notes": ["In the calculated order, spins are parallel out to 6.93 Å, and opposed in 1/3 of the U–U pairs at 8.07 Å and in none at 8.28 Å. The real crystal's pattern can be another.", "It isn't an altermagnet, since a translation takes one spin's atoms to the other's, which makes the two spins' bands the same at every k-point. None of the orders that were searched is one."]}}